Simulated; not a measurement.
{"formula": "CeOs2", "space_group": "Fd-3m", "property": "Bader charges", "method": {"name": "r²SCAN, with Bader's analysis of the density", "program": "our DFT code", "known_error": "In our tests on over 100 crystals, our DFT code's and VASP's mean charges of an element differed by 0.01 e in the median, and by about 0.3 e at most, in perchlorates, where our DFT code's match a calculation with all the electrons."}, "notes": ["A Bader charge is not an oxidation state: in a salt it's usually smaller, and in an alloy it also counts how the atoms share the space.", "Our own script averages the atoms' charges, and gives any maximum of the density on a bond between two like atoms of a non-metal or metalloid to those atoms.", "Electrons between the atoms, as in an electride, count as an atom's unless the density has a maximum there.", "The values leave out spin–orbit coupling.", "The remaining notes are on the crystal's structure and ground state.", "A real form can lie above another if it is made at high pressure or temperature. DFT can also misrank two forms, as r²SCAN puts rutile above anatase, and hcp Co above bcc.", "r²SCAN leaves the 4f electron of trivalent Ce at the Fermi level, which can make an insulator a metal. A partly filled 4f shell has several states in r²SCAN, and a calculation can end in one that is up to 0.1 eV per atom above the lowest."], "caution": "The crystal's structure or ground state is in some doubt; see the notes after the results.", "values": {"mean_charges_e": {"Ce": 1.41, "Os": -0.7}, "mean_basin_volumes_Å3": {"Ce": 17.5, "Os": 18.6}}, "structure": {"origin_choice": 2, "cell": {"a": 7.591}, "sites": [["Ce", "8a", 0.125, 0.125, 0.125], ["Os", "16d", 0.5, 0.5, 0.5]], "relaxed_in": "r²SCAN", "starting_structure": "a measured one from the Crystallography Open Database"}, "ground_state": {"method": "r²SCAN", "program": "our DFT code", "energy_above_hull_meV_per_atom": 15, "magnetic_order": "none"}, "notes_on_the_results": {"notes": ["The remaining notes are on the crystal's structure and ground state.", "The crystal lies 15 meV per atom above another structure of this formula, one from the Materials Project in space group P6_3/mmc.", "Spin–orbit coupling takes the ground state's density of states at the Fermi level from 0.90 to 1.16 per eV per atom. So large a change may come from a sharp peak, and is then unreliable."]}, "run_times": {"this_property": ["Our DFT code, r²SCAN single point with Bader charges (6 atoms, 9×9×9 k-mesh): 29 s on 4 vCPUs (AMD EPYC)."]}}